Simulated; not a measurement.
{"film": "amorphous InGaZnO₄ (cooled at 270 K/ps)", "defect": "one H in an oxygen vacancy", "series": "Single H atoms in oxygen vacancies in amorphous InGaZnO₄ (cooled at 270 K/ps), from site to site", "method": "Plane-wave PAW DFT in our DFT code, at the one k-point (¼, ¼, ¼) and at the film's own fixed lattice. r²SCAN found the structures, with the middle of a smooth cutoff at 330 eV in the searches and then at 540 eV. HSE06, DD-PBE0 and HISS are single points at those structures, at 510 eV. DD-PBE0 has 1/ε∞ = 0.279 of exact exchange, by the film's calculated ε∞, and HISS is a double range-separated hybrid. An even number of electrons was relaxed without spin, and then tested for a lower magnetic state in r²SCAN, but in the hybrids only at saddles with a narrow gap. \"HSE06, relaxed\" is no single point, but has each structure converged again in HSE06. At each charge DFT relaxed starting structures about the site, and for a full shell that stayed there a learned potential proposed more. The lowest form at the site was taken, which needn't be the lowest in the cell. Where hops were searched, it then settled, step by step, into any lower minimum that it reaches with its electrons kept, either over less than 0.2 eV or, if that minimum is no hop away, by a way no higher than its lowest hop. Values are for the settled form unless they say otherwise. Only forms with the H on metal were searched, and a hydroxyl beside trapped electrons may lie lower. Further electrons count as the defect's if a metal within 4.2 Å of the H has a good share of them, so their trap may be a new bond beside it. Some starts at −1 moved metals or an O by 1 to 3 Å to make room for one, and how fast such a form arises is unknown. The learned potential followed up only the first round of those starts, and only where that gave a new or lower form. A formation energy has the Fermi level at the conduction edge, counts O from ½O₂ and H from ½H₂ at rest, and has Kumagai and Oba's correction for a charge's images. A level (q/q′) is the Fermi level at which those charges tie. Levels are counted from the same method's conduction edge in the perfect cell, with its atoms at rest, so a negative one is in the gap and a positive one in the band. That edge is at Γ, from a 2×2×2 mesh. Electrons that spread over more than a quarter of the atoms are the band's, and give no value. Atoms' shares and charges, lengths and harmonic wavenumbers are r²SCAN's. A free energy adds the ideal gas and three modes for each atom that comes or goes, and no other change in the film's vibrations or edges. To see whether the glass itself had relaxed, each full shell's form was undone, with any missing O put back in the best of up to 25 holes. A form one hop away wasn't, and may include such a gain. It's the end of one of the lowest few hops, and others may end lower. In, Ga and Zn count as bonded to O within 2.65, 2.35 and 2.5 Å, and to H within 2.45, 2.2 and 2.25. A bond to O is broken or made if it passes that by 0.15 Å on both sides. Coordinates are in Å from the O, the vacant site, the H or the middle of two H.", "film's_making": "The film is modelled by 8 cubic, periodic and stoichiometric cells of 168 atoms, with no surface and no hydrogen of their own. A learned potential cooled each from a melt, at 270 K/ps from 1,900 to 700 K, at no pressure. r²SCAN relaxed the cells to zero pressure, though a cube keeps a shear stress of about 1 GPa, and aged them: it put a vacancy (neutral, and +2) or a proton at each O, or a hydride beside each metal atom, relaxed, undid that and relaxed again, and kept any form that was over 0.04 eV lower with no O–O or metal–metal bond. A wider search can still find lower ones. A sputtered or ALD film isn't made so, and its structure may differ.", "known_errors": "At 34 sites r²SCAN's search was repeated with twice the effort and another seed. Of their 60 forms, 49 kept their energy within 0.05 eV. Seven came out lower, by up to 0.4 eV (about 30% of r²SCAN's gap), and four higher, by up to 0.75. Forms in five compositions were relaxed again in cells eight times as large, in r²SCAN at the lower cutoff and with no new search. Some bare vacancies then gave their electrons to the band, and fell by 0.4 to 1.5 eV (30% of r²SCAN's gap or more), so the small cell can hold forms that a film wouldn't. They were all three neutral ones whose filled level lay within 0.3 eV of the conduction edge, three of 13 from there to 0.7, and seven of nine at +1 within 0.6, but none of 13 deeper forms. With electrons kept at the defect, 39 levels moved by 0.05 eV (root mean square; 4% of that gap), and 81 formation energies by 0.06, but 20 others, in which more than five atoms move over 0.5 Å, by 0.18 (15%). At the same structures, 16 r²SCAN levels differed in VASP by 0.04 eV, and 40 formation energies by 0.07 (root mean squares; 3 and 5% of the gap). From each method's conduction edge, 29 levels lay on average 0.57 eV higher in r²SCAN than in the RPA with G₀W₀'s edge, and 0.40 higher in HSE06 (19 and 14% of G₀W₀'s gap). DD-PBE0's and HISS's differed from the RPA's by 2 and 5% of it (root mean squares), though their gaps are 17% wider. Those tests were made before starts that rearrange the film were added at −1. With about twice the starts, that form's energy then stayed within 0.05 eV at 11 of 16 sites, fell at two, by up to 0.7 eV (about half of r²SCAN's gap), and rose at three, by up to 0.5. In cells eight times as large, 20 forms with two electrons trapped beside one H were relaxed again too. Five of the nine whose filled level lay over r²SCAN's conduction edge or within 0.3 eV of it gave them to the band, but none of 11 deeper ones. With their electrons kept, their levels moved by 0.05 eV (root mean square; 3% of r²SCAN's gap). ", "lab_check": "We found no measured thermodynamic level or formation energy of this defect in an amorphous film, so those and their trends with composition are unchecked. In crystalline ZnO, r²SCAN makes H on an O site a shallow donor, as is observed. Five of hydrogen's harmonic wavenumbers in crystalline ZnO and In₂O₃ were 5.3% from measured ones in r²SCAN (root mean square, with the stretches' anharmonicity taken out), which just misses our bar of 5%. This defect's two were 8% low and 5% high. HSE06's gap of amorphous InGaZnO₄ is 21% under measured ones, and DD-PBE0's and HISS's are 8 to 9% over.", "cell": {"atoms": "In24 Ga24 Zn24 O96", "side_Å": 12.91, "film's_density_g/cm³": 5.75}, "site": "cell 5, site 122 (InGa2), an O that was chosen at random, apart from its cell's others, but its defect then led to a lower form of the cell, in which it needn't be a typical one", "that_O_in_the_perfect_film": {"its_metals_(and_how_many_O_each_has)": "Ga at 1.82 Å (4 O), Ga at 1.82 Å (4 O), In at 2.09 Å (5 O)", "Bader_charge_e": -1.3, "electron's_potential_energy_over_the_mean_at_O_eV": -0.19, "atoms_within_3.5_Å_xyz": "O 0.00 0.00 0.00; Ga -1.18 0.28 -1.35; Ga 1.31 0.58 1.12; In 0.67 -1.93 -0.44; O -1.31 -1.71 -1.42; O 1.95 -1.17 1.38; O 0.16 0.65 2.68; O 2.64 0.88 -0.81; O 0.71 0.00 -2.83; O -1.16 2.05 -1.88; O -3.02 0.38 -0.86; Zn -1.49 1.69 2.46; O 2.10 2.15 1.47; Ga 2.50 -0.21 -2.25; O -2.72 0.07 2.14"}, "cell's_gap_eV": {"r²SCAN": 1.3, "HSE06": 2.42, "DD-PBE0": 3.39, "HISS": 3.32, "HSE06, relaxed": 2.49}, "calculated_static_permittivity_in_the_correction": 12.3, "charges": [{"charge": "+1", "starting_structures": "28", "hydrogen_is": "H on metal", "hydrogen": [{"nearest_O_Å": 2.671, "its_metals": "Ga at 1.61 Å (3 O), Ga at 1.75 Å (4 O)", "Bader_charge_e": -0.44}], "from_the_chosen_site_Å": 0.55, "film's_change": {"furthest_move": "Ga by 1.75 Å", "move_over_0.5_Å": "1 Ga, 8 O and 1 In", "bonds_broken": "2 In–O, 1 Ga–O and 1 Zn–O", "bonds_made": "2 In–O, 3 Ga–O and 2 Zn–O"}, "atoms_within_3.5_Å_xyz": "H 0.00 0.00 0.00; Ga -1.11 1.15 -0.15; Ga 1.39 -0.02 1.07; O 0.16 -0.05 2.67; O 2.65 0.21 -0.57; O 1.67 -1.84 1.20; O 0.89 -0.96 -2.49; O -0.82 2.19 -1.59; O -1.08 2.33 1.31; In 0.82 -2.69 -0.70; O -1.20 -2.52 -0.77; O -2.83 0.53 -0.62; O 2.06 1.55 1.65; Zn -1.54 0.85 2.68; O -2.64 -0.73 1.80; In -3.05 -1.67 -0.22", "H's_wavenumbers_cm⁻¹": [1818, 1013, 618], "formation_energy_eV": {"r²SCAN": 3.28, "HSE06": 3.32, "DD-PBE0": 3.76, "HISS": 3.95, "HSE06, relaxed": 3.38}, "of_which_the_images'_correction_in_r²SCAN_eV": 0.16, "a_lower_form_one_hop_away": {"hop": "from H on metal to a hydroxyl", "barrier_in_r²SCAN_eV": 0.93, "formation_energy_eV": {"r²SCAN": 2.68, "HSE06": 2.67, "DD-PBE0": 3.12, "HISS": 3.35, "HSE06, relaxed": 2.72}}, "to_add_for_a_free_energy_eV": {"note": "Those two gases can't be in equilibrium together. In H₂, water sets a far lower potential for O, which wasn't calculated."}}, {"charge": "0", "starting_structures": "10, of which 2 trapped their charge elsewhere in the film and 5 gave electrons to the conduction band", "hydrogen_is": "H on metal", "hydrogen": [{"nearest_O_Å": 2.389, "its_metals": "Ga at 1.59 Å (4 O), Ga at 1.74 Å (3 O)", "Bader_charge_e": -0.43}], "trapped_electrons": {"of_the_highest_filled_level": "In with 4 O has 24% (and gains 0.44 e), Zn with 3 O has 16% (and gains 0.23 e)", "closest_of_those_metals": "In–Zn at 2.86 Å, against 3.72 in the perfect film"}, "from_the_chosen_site_Å": 0.81, "film's_change": {"furthest_move": "In by 1.77 Å", "move_over_0.5_Å": "3 In, 9 O, 2 Zn and 2 Ga", "bonds_broken": "4 In–O and 5 Zn–O", "bonds_made": "3 In–O, 2 Ga–O and 6 Zn–O"}, "trapped_electrons'_Kohn–Sham_level_eV": {"r²SCAN": -0.67, "HSE06": -1.34, "DD-PBE0": -2.24, "HISS": -1.97, "HSE06, relaxed": -1.32}, "formation_energy_eV": {"r²SCAN": 4.23, "HSE06": 3.98, "DD-PBE0": 3.99, "HISS": 4.19, "HSE06, relaxed": 4.0}}, {"charge": "−1", "starting_structures": "62, of which 31 gave electrons to the conduction band, 1 trapped their charge elsewhere in the film and 1 went to another place or bonding", "hydrogen_is": "H on metal", "hydrogen": [{"nearest_O_Å": 2.556, "its_metals": "Ga at 1.67 Å (4 O), Ga at 1.73 Å (3 O)", "Bader_charge_e": -0.48}], "trapped_electrons": {"of_the_highest_filled_level": "In with 3 O has 23% (and gains 0.73 e), In with 4 O has 11% (and gains 0.35 e)", "closest_of_those_metals": "In–In at 2.89 Å, against 4.00 in the perfect film"}, "from_the_chosen_site_Å": 0.62, "film's_change": {"furthest_move": "In by 2.86 Å", "move_over_0.5_Å": "2 In, 6 Zn and 12 O", "bonds_broken": "7 In–O, 1 Ga–O and 6 Zn–O", "bonds_made": "5 In–O, 2 Ga–O and 7 Zn–O"}, "atoms_within_3.5_Å_xyz": "H 0.00 0.00 0.00; Ga 1.41 0.02 0.89; Ga -1.18 -0.20 -1.25; O 0.26 -0.08 2.54; O -0.63 -1.91 -1.69; O -0.90 1.38 -2.11; O 2.67 0.28 -0.82; O 1.94 -1.78 1.13; Zn -1.35 1.10 2.41; O -0.77 2.61 1.38; O 2.17 1.55 1.48; In 0.86 -2.93 -0.47; O -2.95 0.16 -0.98", "H's_wavenumbers_cm⁻¹": [1791, 708, 647], "trapped_electrons'_Kohn–Sham_level_eV": {"r²SCAN": -0.75, "HSE06": -1.4, "DD-PBE0": -2.27, "HISS": -1.94, "HSE06, relaxed": -1.45}, "formation_energy_eV": {"r²SCAN": 3.84, "HSE06": 3.43, "DD-PBE0": 3.09, "HISS": 3.58, "HSE06, relaxed": 3.41}, "of_which_the_images'_correction_in_r²SCAN_eV": 0.07, "to_add_for_a_free_energy_eV": {"note": "Those two gases can't be in equilibrium together. In H₂, water sets a far lower potential for O, which wasn't calculated."}}], "level_(+1/−1)_from_the_conduction_edge_eV": {"r²SCAN": 0.28, "HSE06": 0.05, "DD-PBE0": -0.34, "HISS": -0.19, "HSE06, relaxed": 0.02}, "that_level_with_the_lower_forms_one_hop_away_eV": {"r²SCAN": 0.58, "HSE06": 0.38, "DD-PBE0": -0.01, "HISS": 0.11, "HSE06, relaxed": 0.34}, "stable_charge_at_the_conduction_edge,_before_any_hop": {"r²SCAN": "+1", "HSE06": "+1", "DD-PBE0": "−1", "HISS": "−1", "HSE06, relaxed": "+1"}, "those_methods_agree_on_it": false, "notes": ["Adding this defect and undoing it lowered the cell by 0.10 eV in r²SCAN, so the search began again from the lower cell, in which the chosen O may have moved, and all values are counted from that.", "At charge +1, the film doesn't go back once the defect is undone, but in r²SCAN stays 0.12 eV over where it began.", "At charge −1, the film doesn't go back once the defect is undone, but in r²SCAN stays 0.55 eV over where it began.", "In HISS, the other charge is the stable one after that hop."], "note_on_the_runs": "A run of rough relaxations has up to four, with the time of all and the steps of the longest.", "run_times": ["rough r²SCAN relaxations of a search, in our DFT code, 40 runs (168 atoms): 52 to 954 s each on 8 vCPUs (AMD EPYC, Intel Xeon).", "relaxations with a learned potential, and not DFT, 4 runs (168 atoms): 7 to 12 s each on one shared H100.", "rough r²SCAN relaxations of a search, in our DFT code, 49 runs (168 atoms): 138 to 3,060 s each on 4 vCPUs (AMD EPYC, Intel Xeon).", "r²SCAN relaxation and single point, in our DFT code, 7 runs (168 atoms): 204 to 582 s each on 8 vCPUs (AMD EPYC, Intel Xeon).", "single points in HSE06, DD-PBE0, HISS, with the search for lower states, in our DFT code (168 atoms): 43 s on one H200.", "HSE06 relaxation and single point, in our DFT code, 3 runs (168 atoms): 28 to 52 s each on one H100.", "r²SCAN force constants by finite differences, in our DFT code, 3 runs (168 atoms): 177 to 627 s each on 8 vCPUs (AMD EPYC, Intel Xeon).", "single points in HSE06, DD-PBE0, HISS, with the search for lower states, in our DFT code, 3 runs (168 atoms): 42 to 129 s each on one H100.", "the molecule O₂ in each method, in our DFT code (2 atoms): 69 s on one H200.", "the molecule H₂ in each method, in our DFT code (2 atoms): 52 s on one H200.", "HSE06 relaxation and single point, in our DFT code (168 atoms): 26 s on one H200.", "single points in r²SCAN, HSE06, DD-PBE0, HISS, with the search for lower states, in our DFT code (168 atoms): 119 s on one H200.", "single points in HSE06, with the search for lower states, in our DFT code (168 atoms): 34 s on one H200."]}